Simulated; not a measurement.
{"formula": "RbBH4", "space_group": "F-43m", "property": "the elastic constants, and the bulk, shear and Young's moduli, in a hybrid", "method": {"name": "small strains in a hybrid, starting from the crystal as relaxed in B3LYP", "program": "dft", "run_in": "B3LYP", "as_run": ["The DFT code strained the relaxed crystal in B3LYP. Its stresses are corrected for a coarse k-mesh by runs of r²SCAN."], "in_general": "The crystal is strained slightly along each independent direction, in the hybrid that relaxed it and its own magnetic order. Each cell's atoms are relaxed on a coarse k-mesh, and r²SCAN's change of stress on a fine one corrects for that, except in a magnetic or correlated insulator, or where a strain nearly closes r²SCAN's gap. The moduli are Hill's means at 0 K. The DFT code relaxes the crystal and each strained cell's atoms, and gives the stresses. Our own scripts combine them and fit the constants.", "caveats": ["At room temperature it is cubic, with its BH₄ ions oriented at random. This is an ordered cubic model, in which they all have the same orientation."]}, "notes": ["The DFT code strained the relaxed crystal in B3LYP. Its stresses are corrected for a coarse k-mesh by runs of r²SCAN."], "values": {"bulk_modulus_in_GPa": 11, "shear_modulus_in_GPa": 7, "Young's_modulus_in_GPa": 17}, "structure": {"cell": {"a": 7.082}, "sites": [["Rb", "4a", 0, 0, 0], ["B", "4b", 0.5, 0.5, 0.5], ["H", "16e", 0.4005, 0.4005, 0.4005]], "relaxed_in": "B3LYP", "starting_structure": "a calculated one from the Materials Project"}, "notes_on_the_results": {"notes": ["Elastic constants in GPa (atoms relaxed under strains of about 1%): C₁₁ = 25.1, C₁₂ = 4.7, C₄₄ = 5.2.", "A polycrystal, by Hill's mean: bulk modulus 11.5 GPa, shear modulus 6.8 GPa, Young's modulus 17.1 GPa, Poisson's ratio 0.25.", "Held at B3LYP's lattice and not its own, and with its atoms relaxed, r²SCAN gives a bulk modulus of 10.3 GPa and a shear modulus of 7.4 GPa."]}, "run_times": {"this_calculation": ["r²SCAN relaxation in a fixed cell for the elastic constants, 3 runs (6 atoms, 6×6×6 k-mesh): from 12 s (4 steps) to 18 s (3 steps) on 4 vCPUs (Intel Xeon), summing to 43 s.", "B3LYP relaxation in a fixed cell for the elastic constants, 2 runs (6 atoms, 3×3×3 k-mesh): 5 s (1 step) and 5 s (2 steps) on 16 vCPUs (AMD EPYC).", "r²SCAN single point for the elastic constants, 4 runs (6 atoms): from 6 s (3×3×3 k-mesh) to 11 s (6×6×6 k-mesh) on 4 vCPUs (Intel Xeon), summing to 34 s.", "Together these used 7.8 vCPU-minutes."]}}